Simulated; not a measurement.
{"material": "Hf0.5Zr0.5O2 with Sc on 6.25% of the cation sites and compensating vacancies on 1.56% of the O sites, as a (111) film at +1% biaxial strain", "series": ["Hf0.5Zr0.5O2 with 2 X on cation sites and 1 anion vacancy, in a cell of 32 formula units, as a (111) film at +1% strain: the element X changes", "Hf0.5Zr0.5O2 with 2 Sc on cation sites and 1 anion vacancy, in a cell of 32 formula units, as a (111) film: the strain changes", "Fluorite oxides with 2 Sc on cation sites and 1 anion vacancy, in a cell of 32 formula units, as a (111) film at +1% strain: the host changes"], "method": "Plane-wave PAW DFT in our DFT code, with static nuclei, in a neutral periodic cell of 32 formula units, Hf15Zr15Sc2O63. Structures were searched with the learned potential PET-MAD, which also proposed the steps, and relaxed on r²SCAN+rVV10's forces at the k-point (¼, ¼, ¼). Values in r²SCAN, PBEsol and LDA are each relaxed again in that functional, on its own lattice, and HSE06's are single points on the r²SCAN+rVV10 structures. Energies, gaps and charges are taken on four k-points that include Γ, after a search for lower electronic states, which also tries spin in the main method, and in the others if the gap is narrow. A gap is between the last filled and the first empty level there, a defect's included. The smooth cutoff is centred at 570 eV, or 510 eV in HSE06. The film is a bulk cell with no surfaces, whose plane is held at this strain from the same composition's stress-free polar phase (positive is tensile). It can stretch and shear out of that plane. The polar phase's long axis is a, its polar and spacer layers alternate along b, and its polar axis is c. Space groups are those of the pure oxides. The starting state was tested for a plateau by relaxing its atoms further, towards 0.001 eV/Å, and then its cell if they moved, and any fall of over 0.5 meV per formula unit was kept. The reversed states and any minimum on a route weren't tested so. The cations are in one fixed quasi-random arrangement. Coordinations are Hoppe's effective ones, with their weighted bond lengths. The dopants' and vacancies' sites aren't searched again in the reversed state, so it can differ in energy. Uniform reversal is a climbing elastic band on which the rows of anions along c are held in step, as is the ions' net shift along a and b. The atoms are otherwise free. A barrier is its top over the starting state. That top wasn't tested for a second unstable direction, so a lower way may lie beside it. The polarisation is half the charge that a reversal moves along c, by Berry phases. Those phases, and the images' and the reversed state's energies, are at (¼, ¼, ¼). The steepest slope is the field along c at which the band's own path would run downhill throughout. Nothing is relaxed in a field, so it only estimates the intrinsic coercive field. Real films switch by nuclei and moving walls, at lower fields. The free path holds no atoms, and its barrier depends on the cell's size. It was searched with PET-MAD, on which its way between the saddles rests. The other methods have only the saddle that is highest in the main one.", "known_errors": ["The checks against measurements give mean differences, for r²SCAN+rVV10 unless another method is named. Our marks were set beforehand. A value's is in brackets, and changes between compositions or stresses have to be within 50% of their size, with 80% going the right way.", "The polarisation by the tetragonal route, against spontaneous ones inferred from Y-doped HfO2 films: 12% off on 3 values (mark 20%). This met our marks.", "That polarisation, against √3 times the remanent one of (111) HfO2 films with Ce, Y or Zr: 2.1 times as large on 5 values (mark 20%); the changes are 46% off; 2 of 2 go the right way. This missed our marks. A remanent value counts only the part of a film that is polar and switches.", "The steepest slope of a uniform reversal's energy against its polarisation, on the route where it's least, against the coercive fields along c of (111) HfO2 films with Ce, Y or Zr: 7.7 times as large on 5 values (mark 50%). This missed our marks. Films switch by nuclei and moving walls.", "Barriers have no measured values. Other dopants weren't checked, nor the effects of vacancies or strain.", "VASP's r²SCAN+rVV10 differs by 4% on 22 barriers (of 74 meV per formula unit on average).", "In undoped crystals, on 24 barriers (of 106 meV per formula unit on average), the differences from the RPA are 5% for r²SCAN+rVV10, 7% for r²SCAN, 5% for PBEsol, 9% for LDA and 12% for HSE06.", "The free path is searched twice, the second time harder, and the lower sound one is kept. ", "Our DFT code warns that the Berry phases' mesh is coarse, but 2×2×4 k-points changed 15 polarisations by 0.3% at most.", "Another quasi-random arrangement of the dopants changed 48 uniform barriers by 11% on average, and 37 meV per formula unit at most."], "starting_state": {"r²SCAN+rVV10": {"a_b_c_A": [5.26, 5.056, 5.097], "angles_deg": [90.7, 90.7, 90.7], "volume_per_cation_site_A3": 33.89, "by_element": {"Sc": {"coordination": 6.1, "bond_A": 2.141, "bader_charge_e": 2.12}, "Hf": {"bond_A": 2.135, "bader_charge_e": 2.73}, "Zr": {"coordination": 6.6, "bond_A": 2.147, "bader_charge_e": 2.69}, "O": {"coordination": 3.4, "bond_A": 2.14, "bader_charge_e": -1.36}}, "mean_anion_shifts_from_fluorite_A": {"tetragonal_along_a": 0.344, "polar_along_c": 0.263, "antipolar_along_c": 0.262}, "mean_stress_in_the_plane_GPa": 3.5}, "gap_eV": {"r²SCAN+rVV10": 3.89, "HSE06": 5.04}}, "uniform_reversal": {"by the tetragonal structure": {"motion": "The threefold oxygens go back through their fluorite sites, and the same layers end polar.", "barrier_meV_per_formula_unit": {"r²SCAN+rVV10": 44.9, "r²SCAN": 44.8, "PBEsol": 43.4, "LDA": 39.8, "HSE06": 45.0}, "polarisation_uC_per_cm2": {"r²SCAN+rVV10": 47.8, "r²SCAN": 46.0, "PBEsol": 48.5, "LDA": 50.5}, "steepest_slope_as_a_field_there_and_back_MV_per_cm": {"r²SCAN+rVV10": [11.2, 10.6], "r²SCAN": [11.2, 10.4], "PBEsol": [11.2, 10.5], "LDA": [10.4, 10.2]}, "reversed_state's_energy_meV_per_formula_unit": {"r²SCAN": 6.9, "PBEsol": 6.2, "LDA": 6.1}, "r²SCAN+rVV10": {"tetragonal_minimum": "yes", "polarisation_normal_to_the_film_uC_per_cm2": 27.5, "anions'_mean_travel_against_the_cations_A": 0.525, "effective_charge_of_an_anion_over_that_travel_e": -1.96, "images": {"charge_switched_uC_per_cm2": [0.0, 6.3, 12.9, 20.2, 27.7, 38.8, 45.3, 56.5, 68.1, 75.4, 82.4, 89.1, 95.7], "energy_meV_per_formula_unit": [0.0, 7.0, 22.1, 35.6, 39.5, 34.8, 31.4, 37.9, 44.7, 40.5, 28.3, 13.7], "largest_force_left_eV_per_A": 0.05}}, "top": {"r²SCAN+rVV10": {"a_b_c_A": [5.226, 5.083, 5.074], "angles_deg": [90.7, 91.3, 90.8], "volume_per_cation_site_A3": 33.68, "by_element": {"Sc": {"coordination": 6.0, "bond_A": 2.135, "bader_charge_e": 2.12}, "Hf": {"coordination": 6.3, "bond_A": 2.125, "bader_charge_e": 2.73}, "Zr": {"coordination": 6.3, "bond_A": 2.14, "bader_charge_e": 2.69}, "O": {"coordination": 3.2, "bond_A": 2.133, "bader_charge_e": -1.36}}, "mean_anion_shifts_from_fluorite_A": {"tetragonal_along_a": 0.291, "polar_along_c": -0.104, "antipolar_along_c": -0.087}, "mean_stress_in_the_plane_GPa": 1.8}, "gap_eV": {"r²SCAN+rVV10": 4.33, "HSE06": 5.48}}}, "with the layers changing roles": {"motion": "The spacer layers turn polar as the polar ones turn into spacers. Halfway is the Pbcn structure, or the tetragonal one where the antipolar shift vanishes.", "barrier_meV_per_formula_unit": {"r²SCAN+rVV10": 45.6, "r²SCAN": 44.7, "PBEsol": 43.4, "HSE06": 44.5}, "polarisation_uC_per_cm2": {"r²SCAN+rVV10": 47.5, "r²SCAN": 45.7, "PBEsol": 48.1, "LDA": 50.3}, "steepest_slope_as_a_field_there_and_back_MV_per_cm": {"r²SCAN": [10.5, 10.1], "LDA": [9.9, 9.7]}, "reversed_state's_energy_meV_per_formula_unit": {"r²SCAN+rVV10": 9.0, "r²SCAN": 8.1, "PBEsol": 9.6, "LDA": 11.1}, "no_field": "In r²SCAN+rVV10 and PBEsol the band takes another way, or is too irregular for one.", "antipolar_shift_near_halfway_A": {"r²SCAN+rVV10": 0.04, "r²SCAN": 0.03, "PBEsol": 0.02, "LDA": 0.01}, "r²SCAN+rVV10": {"polarisation_normal_to_the_film_uC_per_cm2": 27.3, "anions'_mean_travel_against_the_cations_A": 0.521, "effective_charge_of_an_anion_over_that_travel_e": -1.96, "images": {"charge_switched_uC_per_cm2": [0.0, 7.3, 3.8, 4.8, 8.9, 15.6, 23.0, 29.2, 55.4, 68.3, 78.8, 87.5, 94.9], "energy_meV_per_formula_unit": [0.0, 8.2, 2.6, 3.8, 11.6, 26.3, 37.5, 40.3, 38.2, 45.6, 37.0, 18.3, 9.0], "largest_force_left_eV_per_A": 0.08}}, "top": {"r²SCAN+rVV10": {"a_b_c_A": [5.22, 5.087, 5.074], "angles_deg": [90.6, 91.4, 90.9], "volume_per_cation_site_A3": 33.67, "by_element": {"Sc": {"coordination": 5.8, "bond_A": 2.126, "bader_charge_e": 2.12}, "Hf": {"coordination": 6.3, "bond_A": 2.122, "bader_charge_e": 2.73}, "Zr": {"coordination": 6.4, "bond_A": 2.142, "bader_charge_e": 2.69}, "O": {"coordination": 3.2, "bond_A": 2.132, "bader_charge_e": -1.36}}, "mean_anion_shifts_from_fluorite_A": {"tetragonal_along_a": 0.291, "polar_along_c": -0.104, "antipolar_along_c": 0.099}, "mean_stress_in_the_plane_GPa": 1.2}, "gap_eV": {"r²SCAN+rVV10": 4.28, "HSE06": 5.42}}}, "across the cation planes": {"motion": "The threefold oxygens go on through a plane of cations, by the Pbcm structure. That moves charge the opposite way to the other two routes.", "barrier_meV_per_formula_unit": {"r²SCAN+rVV10": 156.0, "r²SCAN": 165.2, "PBEsol": 155.8, "LDA": 157.0, "HSE06": 181.8}, "polarisation_uC_per_cm2": {"r²SCAN+rVV10": 68.0, "r²SCAN": 69.2, "PBEsol": 67.7, "LDA": 67.6}, "steepest_slope_as_a_field_there_and_back_MV_per_cm": {"r²SCAN+rVV10": [17.3, 17.1], "r²SCAN": [17.9, 17.7], "PBEsol": [17.4, 17.4], "LDA": [18.7, 18.4]}, "reversed_state's_energy_meV_per_formula_unit": {"r²SCAN+rVV10": -0.5, "r²SCAN": -0.5, "PBEsol": -0.9, "LDA": -1.1}, "r²SCAN+rVV10": {"polarisation_normal_to_the_film_uC_per_cm2": 39.1, "anions'_mean_travel_against_the_cations_A": 0.724, "effective_charge_of_an_anion_over_that_travel_e": -2.02, "images": {"charge_switched_uC_per_cm2": [0.0, 8.2, 19.4, 33.2, 49.7, 68.2, 85.7, 102.1, 116.3, 127.9, 136.1], "energy_meV_per_formula_unit": [0.0, 9.3, 42.1, 92.1, 137.1, 155.8, 138.6, 95.1, 44.6, 9.5, -0.5], "largest_force_left_eV_per_A": 0.07}}, "top": {"r²SCAN+rVV10": {"a_b_c_A": [5.296, 5.009, 5.039], "angles_deg": [91.9, 90.9, 90.9], "volume_per_cation_site_A3": 33.39, "by_element": {"Sc": {"coordination": 5.4, "bond_A": 2.093, "bader_charge_e": 2.1}, "Hf": {"coordination": 6.1, "bond_A": 2.117, "bader_charge_e": 2.72}, "Zr": {"coordination": 6.0, "bond_A": 2.131, "bader_charge_e": 2.67}, "O": {"coordination": 3.1, "bond_A": 2.11, "bader_charge_e": -1.35}}, "mean_anion_shifts_from_fluorite_A": {"tetragonal_along_a": 0.343, "polar_along_c": 0.619, "antipolar_along_c": 0.619}, "mean_stress_in_the_plane_GPa": 4.3}, "gap_eV": {"r²SCAN+rVV10": 3.88, "HSE06": 4.96}}}}, "easiest_uniform_route": {"r²SCAN+rVV10": "by the tetragonal structure or with the layers changing roles (within 2 meV)", "r²SCAN": "with the layers changing roles or by the tetragonal structure (within 2 meV)", "PBEsol": "by the tetragonal structure or with the layers changing roles (within 2 meV)", "HSE06": "with the layers changing roles or by the tetragonal structure (within 2 meV)"}, "lowest_free_path_found": {"search": "PET-MAD relaxed 14 paths, towards 3 reversed states. The one that was kept, by its r²SCAN+rVV10 top, began as the route across the cation planes, taken by single rows of oxygen. It has 8 high summits in PET-MAD, of which r²SCAN+rVV10 refined 1.", "barrier_meV_per_formula_unit": {"r²SCAN+rVV10": 37.5, "r²SCAN": 40.3, "PBEsol": 37.1, "LDA": 37.2, "HSE06": 44.5}, "PET-MAD": {"deepest_well_on_the_way_under_both_polar_states_meV_per_formula_unit": 8}, "r²SCAN+rVV10": {"barrier_eV_per_cell": 1.2, "barrier_over_the_lowest_uniform_one": 0.84, "rows_of_oxygen_at_the_top": {"under a fifth of the way": 1, "on their way": 2, "over four fifths of the way": 5}}, "top": {"r²SCAN+rVV10": {"a_b_c_A": [5.246, 5.042, 5.096], "angles_deg": [90.9, 90.9, 91.1], "volume_per_cation_site_A3": 33.68, "by_element": {"Sc": {"coordination": 6.4, "bond_A": 2.149, "bader_charge_e": 2.12}, "Hf": {"coordination": 6.6, "bond_A": 2.133, "bader_charge_e": 2.73}, "Zr": {"coordination": 6.6, "bond_A": 2.146, "bader_charge_e": 2.69}, "O": {"coordination": 3.4, "bond_A": 2.138, "bader_charge_e": -1.36}}, "mean_anion_shifts_from_fluorite_A": {"tetragonal_along_a": 0.292, "polar_along_c": 0.81, "antipolar_along_c": 0.81}, "mean_stress_in_the_plane_GPa": 3.3}, "gap_eV": {"r²SCAN+rVV10": 4.38, "HSE06": 5.53}}}, "changes": {"from": "Hf0.5Zr0.5O2 with Sc on 6.25% of the cation sites and compensating vacancies on 1.56% of the O sites, as a (111) film at 0% biaxial strain", "the barrier to uniform reversal by the tetragonal structure, in meV per formula unit": {"r²SCAN+rVV10": -3.4, "r²SCAN": -3.8, "PBEsol": -2.8, "LDA": -3.0, "HSE06": -1.8, "methods_agree_on_the_sign": "too close to tell"}, "the barrier to uniform reversal with the layers changing roles, in meV per formula unit": {"r²SCAN+rVV10": -7.6, "r²SCAN": -7.9, "PBEsol": -7.4, "methods_agree_on_the_sign": "yes"}, "the barrier to uniform reversal across the cation planes, in meV per formula unit": {"r²SCAN+rVV10": 4.6, "r²SCAN": 4.1, "PBEsol": 3.8, "LDA": 5.0, "HSE06": 4.0, "methods_agree_on_the_sign": "yes"}, "the barrier on the lowest free path found, in meV per formula unit": {"r²SCAN+rVV10": -7.5, "r²SCAN": -5.5, "PBEsol": -5.8, "LDA": -1.5, "HSE06": 0.6, "methods_agree_on_the_sign": "too close to tell", "note": "The two paths lead to different reversed states, by different routes, which the methods can rank differently. The two paths differ in kind, as only one has its rows in step at its top."}, "the polarisation that reverses by the tetragonal structure, in μC/cm²": {"r²SCAN+rVV10": -2.3, "r²SCAN": -2.4, "PBEsol": -2.2, "LDA": -2.1, "methods_agree_on_the_sign": "yes"}, "the polarisation that reverses across the cation planes, in μC/cm²": {"r²SCAN+rVV10": 1.2, "r²SCAN": 1.4, "PBEsol": 1.2, "LDA": 1.0, "methods_agree_on_the_sign": "yes"}}, "r²SCAN+rVV10_structure_at_the_top_by_the_tetragonal_structure": {"cell_A": [[10.452, -0.016, -0.103], [-0.135, 10.165, -0.103], [-0.135, -0.016, 10.146]], "fractional_positions": {"Sc": "0.9916 0.0085 0.0316; 0.2464 0.5141 0.2864", "Hf": "0.9953 0.0046 0.5257; 0.9998 0.2544 0.7765; 0.9926 0.5024 0.5253; 0.0130 0.7564 0.2698; 0.2373 0.2465 0.5239; 0.2399 0.7400 0.5255; 0.5094 0.2461 0.2829; 0.5034 0.2520 0.7773; 0.5100 0.5104 0.0141; 0.4951 0.5013 0.5201; 0.5049 0.7447 0.2710; 0.7624 0.0038 0.7725; 0.7401 0.2445 0.0275; 0.7461 0.2418 0.5271; 0.7430 0.7541 0.0242", "Zr": "0.0109 0.2530 0.2708; 0.9939 0.5104 0.0330; 0.0055 0.7536 0.7800; 0.2541 0.0017 0.2706; 0.2543 0.9937 0.7649; 0.2323 0.2326 0.0084; 0.2548 0.5008 0.7722; 0.2450 0.7410 0.0238; 0.4900 0.0085 0.0248; 0.4918 0.0068 0.5251; 0.5082 0.7536 0.7652; 0.7582 0.0012 0.2732; 0.7531 0.5001 0.2761; 0.7590 0.5061 0.7746; 0.7467 0.7469 0.5207", "O": "0.1416 0.1220 0.1469; 0.1012 0.1180 0.3939; 0.1453 0.1146 0.6423; 0.0993 0.1199 0.8953; 0.1123 0.3718 0.1314; 0.1568 0.3676 0.3876; 0.0875 0.3597 0.6296; 0.1572 0.3602 0.8734; 0.1436 0.6266 0.1509; 0.0996 0.6220 0.3997; 0.1459 0.6132 0.6469; 0.1043 0.6155 0.8989; 0.0957 0.8698 0.1328; 0.1670 0.8644 0.3824; 0.0931 0.8627 0.6306; 0.1684 0.8547 0.8757; 0.3893 0.1531 0.1430; 0.3534 0.1379 0.3991; 0.3954 0.1312 0.6509; 0.3487 0.1218 0.8951; 0.4071 0.3947 0.3619; 0.3428 0.3830 0.6319; 0.4004 0.3738 0.9059; 0.3948 0.6089 0.1449; 0.3546 0.6458 0.3960; 0.3960 0.6274 0.6434; 0.3588 0.6285 0.8949; 0.3407 0.8908 0.1225; 0.4204 0.8998 0.3636; 0.3446 0.8828 0.6224; 0.4167 0.8889 0.8717; 0.6404 0.1179 0.1498; 0.6068 0.1148 0.3999; 0.6461 0.1205 0.6512; 0.5984 0.1268 0.9005; 0.5800 0.3668 0.1378; 0.6578 0.3612 0.3893; 0.5880 0.3650 0.6363; 0.6548 0.3758 0.8920; 0.6490 0.6192 0.1410; 0.5991 0.6121 0.3892; 0.6475 0.6165 0.6395; 0.6074 0.6251 0.8889; 0.5852 0.8587 0.1206; 0.6652 0.8515 0.3678; 0.5931 0.8638 0.6213; 0.6658 0.8676 0.8758; 0.8886 0.1388 0.1461; 0.8537 0.1276 0.4003; 0.8970 0.1305 0.6454; 0.8460 0.1466 0.8904; 0.8425 0.3879 0.1313; 0.9073 0.3815 0.3825; 0.8412 0.3823 0.6363; 0.9115 0.3958 0.8821; 0.8952 0.6329 0.1581; 0.8498 0.6203 0.4084; 0.8985 0.6277 0.6551; 0.8553 0.6385 0.9056; 0.8436 0.8872 0.1326; 0.9124 0.8818 0.3837; 0.8440 0.8869 0.6306; 0.9144 0.8969 0.8777"}}, "run_times": ["tighter r²SCAN+rVV10 relaxations of the phases in our DFT code, 6 runs (95 atoms): 70 to 174 s each on 8 vCPUs (AMD EPYC, Intel Xeon).", "one route's r²SCAN+rVV10 relaxations and elastic bands in our DFT code, with starts and steps from PET-MAD, 3 runs (95 atoms): 900 to 1,227 s each on 8 vCPUs (AMD EPYC).", "a search for paths with PET-MAD, and its r²SCAN+rVV10 saddles in our DFT code, 2 runs (95 atoms): 798 to 1,391 s each on 16 vCPUs (AMD EPYC).", "r²SCAN+rVV10 single points in our DFT code, with a search for lower electronic states and Bader charges (95 atoms): 2,001 s on 8 vCPUs (AMD EPYC).", "the phases, bands and saddle relaxed again in r²SCAN, in our DFT code, with steps from PET-MAD (95 atoms): 1,958 s on 8 vCPUs (Intel Xeon).", "tighter r²SCAN relaxations of the phases in our DFT code (95 atoms): 424 s on 8 vCPUs (Intel Xeon).", "r²SCAN single points in our DFT code, with a search for lower electronic states (95 atoms): 1,480 s on 8 vCPUs (Intel Xeon).", "the phases, bands and saddle relaxed again in PBEsol, in our DFT code, with steps from PET-MAD (95 atoms): 5,240 s on 8 vCPUs (Intel Xeon).", "tighter PBEsol relaxations of the phases in our DFT code (95 atoms): 515 s on 8 vCPUs (Intel Xeon).", "PBEsol single points in our DFT code, with a search for lower electronic states (95 atoms): 914 s on 8 vCPUs (Intel Xeon).", "the phases, bands and saddle relaxed again in LDA, in our DFT code, with steps from PET-MAD (95 atoms): 2,521 s on 8 vCPUs (Intel Xeon).", "tighter LDA relaxations of the phases in our DFT code (95 atoms): 189 s on 8 vCPUs (AMD EPYC).", "LDA single points in our DFT code, with a search for lower electronic states (95 atoms): 187 s on 8 vCPUs (Intel Xeon).", "HSE06 single points in our DFT code, with a search for lower electronic states (95 atoms): 2,615 s on 16 vCPUs (AMD EPYC).", "r²SCAN+rVV10 single points in our DFT code, with a search for lower electronic states and Berry phases (95 atoms): 8,569 s on 8 vCPUs (Intel Xeon).", "r²SCAN single points in our DFT code, with a search for lower electronic states and Berry phases (95 atoms): 2,648 s on 8 vCPUs (Intel Xeon).", "PBEsol single points in our DFT code, with a search for lower electronic states and Berry phases (95 atoms): 722 s on 8 vCPUs (Intel Xeon).", "LDA single points in our DFT code, with a search for lower electronic states and Berry phases (95 atoms): 381 s on 8 vCPUs (AMD EPYC)."]}